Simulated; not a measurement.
{"formula": "Ir3Se8", "space_group": "R-3", "property": "Bader charges", "method": {"name": "r²SCAN, with Bader's analysis of the density", "program": "our DFT code", "known_error": "In our tests on over 100 crystals, our DFT code's and VASP's mean charges of an element differed by 0.01 e in the median, and by about 0.3 e at most, in perchlorates, where our DFT code's match a calculation with all the electrons."}, "notes": ["A Bader charge is not an oxidation state: in a salt it's usually smaller, and in an alloy it also counts how the atoms share the space.", "Our own script averages the atoms' charges, and gives any maximum of the density on a bond between two like atoms of a non-metal or metalloid to those atoms.", "Electrons between the atoms, as in an electride, count as an atom's unless the density has a maximum there.", "The values leave out spin–orbit coupling."], "structure": {"cell": {"a": 8.519, "c": 10.394}, "sites": [["Ir", "9d", 0.5, 0, 0.5], ["Se", "6c", 0, 0, 0.1264], ["Se", "18f", 0.0101, 0.2571, 0.3733]], "relaxed_in": "r²SCAN", "starting_structure": "a calculated one from the Materials Project"}, "values": {"mean_charges_e": {"Ir": 0.21, "Se": -0.08}, "mean_basin_volumes_Å3": {"Ir": 17.5, "Se": 20.7}}, "ground_state": {"method": "r²SCAN", "program": "our DFT code", "energy_above_hull_meV_per_atom": 0, "magnetic_order": "none"}, "run_times": {"this_property": ["Our DFT code, r²SCAN single point with Bader charges (11 atoms, 432 k-points): 15 s on 16 vCPUs (AMD EPYC)."]}}